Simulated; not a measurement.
{"material": "amorphous SiO₂/largely crystalline HfO₂ with an oxide layer of 50% Gd and 50% Ho", "family": "dipole layers between amorphous silica and largely crystalline hafnia", "design": {"dopant": "Ho", "codopant": "Gd", "share": 50}, "added_cations_1e14_per_cm2": {"Gd": 3.63, "Ho": 3.63}, "method": "Learned potentials made this structure. NEP89 quenched the two films, and PET-MAD relaxed them, and then, with every mass set to 25 u, melted the middle of the stack at 5000 K, held it at 3200 K for 4.5 ps, cooled it to 1400 K in 9 ps and then to 100 K, and relaxed it. r²SCAN in VASP at 420 eV (PAW, Γ point, dipole correction) then relaxed it for up to 12 steps, towards 0.12 eV/Å. Atoms tagged 0 stayed where the potentials put them, and those tagged 2 moved as one body. A threshold shift is the vacuum step of a blank, which is the same stack with a layer of HfO₂, less this stack's. The learned potential is poor for open 4f shells, so it melted Y in place of Gd, and only the DFT relaxation tells the two apart. There Gd is trivalent, with its 4f electrons held in the core, so their levels are left out of the gap. The learned potential is poor for open 4f shells, so it melted Y in place of Ho, and only the DFT relaxation tells the two apart. There Ho is trivalent, with its 4f electrons held in the core, so their levels are left out of the gap. Our DFT code has no PAW file of Eu, Gd or Yb with 4f in the core, so VASP calculated these cells. The undoped ones are our DFT code's.", "check_against_measurements": "This method missed its check: for six elements, differences between mean shifts were 0.32 V off, where 0.25 was allowed and predicting no change gives 0.44. That supports a large change's direction, and not its size. The other quantities are unchecked. Measured with Gd alone, in other stacks: about −0.35 V from a cap of unknown dose, though +0.11 V without the gate's silicon overlayer (Caraveo-Frescas et al., Applied Physics Letters, 2012). No measured shift was compared for Ho.", "limits": "There is no silicon channel, gate metal or fixed charge, and the layer was put at the interface by hand. The potentials have no explicit long-range electrostatics. PET-MAD's energies favour large dipoles more than r²SCAN's do, so it probably exaggerates differences between layers. The slab's free faces can set its gap. The melt's height is fixed by an assumed volume for each oxide, which the added thickness mostly repeats.", "note": "This is one small glass. Its step scatters from glass to glass by 0.6 to 1.2 V, depending on the layer, so only the mean of many is a prediction. A state's shares are of its weight inside VASP's PAW spheres, and another division would give other shares.", "caution": "Some of these results are doubtful; see the notes after them.", "zero_of_the_shifts": "The blank only adds HfO₂ to HfO₂, which should shift nothing, yet its vacuum step lies 0.26 ± 0.05 V from that of the stack with no layer, for an unknown cause. So the zero of these shifts is unsure by about that much, and those from the blank were mostly more negative than the measured ones.", "threshold_shift_of_all_cells_V": {"mean": -0.358, "standard_error": 0.07, "cells": 127, "mean_from_the_stack_with_no_layer": -0.099}, "r2SCAN": {"vacuum_step_hafnia_less_silica_eV": -0.185, "slab_gap_eV": 3.447, "highest_filled_state_shares": {"Si": 0.0, "O": 0.94, "Hf": 0.05, "Ho": 0.01, "Gd": 0.0}, "lowest_empty_state_shares": {"Si": 0.32, "O": 0.48, "Hf": 0.01, "Ho": 0.09, "Gd": 0.09}, "threshold_shift_V": -1.61, "largest_force_left_eV_per_angstrom": 0.242, "dopants": {"Gd": {"effective_coordination_number": 4.38, "oxygen_bond_angstrom": 2.231, "share_of_its_oxygens_on_Si": 0.25, "share_of_its_oxygens_on_Hf": 0.75}, "Ho": {"effective_coordination_number": 4.84, "oxygen_bond_angstrom": 2.231, "share_of_its_oxygens_on_Si": 0.24, "share_of_its_oxygens_on_Hf": 0.76}}, "Si_O_Si_bridges": 44, "oxygens_on_one_Si": 8, "O_O_bonds": 0}, "structure_from_the_learned_potentials": {"cell_angstrom": [10.5, 10.5, 29.0], "elements": "Si O O Si O O Si O O O O O O O O O O O Si Si O Si O O O O Si Si O O Si O O Si Si O Si O Si Si O O O O Si Si O O O O O O O Si Si O O O Si Si Si O O Si O O O Si O O O Si O O O O Hf O O O O Hf O O O O Hf O O O O O O Hf O Hf O O Hf O O O O Hf Hf Hf Hf Hf O Hf Hf Hf Hf O Hf Hf Hf O Hf O O O O Hf O Hf O O O O O O O O O O Hf O O Hf O Hf O O O O O Ho Ho Gd Gd Ho O O Gd Gd O O O O O O Ho O", "tags": "00100110100011011001000010011011101100100111100001101101110010010111010111121121111211222212122221221222112121112122112211122111221212221122211211111111111111111111", "positions_angstrom": [[9.808, 4.388, 6.021], [6.827, 3.411, 7.815], [9.54, 6.831, 11.95], [0.954, 9.727, 6.468], [6.502, 7.398, 5.472], [5.07, 6.955, 9.808], [2.952, 4.489, 9.225], [2.878, 5.903, 8.377], [8.408, 7.795, 9.834], [0.759, 0.532, 5.483], [5.803, 4.938, 6.024], [9.678, 7.114, 7.476], [7.498, 1.147, 11.687], [4.902, 0.205, 11.206], [9.866, 4.404, 7.636], [2.886, 8.18, 9.427], [9.726, 8.966, 14.737], [4.779, 7.23, 7.31], [6.358, 0.833, 6.456], [9.53, 10.005, 13.548], [8.28, 4.0, 5.627], [10.03, 7.358, 5.913], [0.396, 3.266, 5.528], [7.738, 0.859, 7.355], [6.153, 4.581, 10.173], [0.888, 8.255, 5.787], [6.811, 3.658, 6.218], [9.487, 8.206, 10.998], [2.369, 8.939, 11.987], [4.859, 0.7, 7.173], [10.262, 3.958, 9.151], [1.539, 6.58, 11.244], [5.653, 1.411, 13.546], [3.263, 0.778, 7.607], [5.845, 3.408, 9.088], [3.554, 5.027, 10.676], [3.914, 7.117, 8.653], [10.159, 9.804, 7.49], [6.112, 0.406, 12.299], [6.037, 6.415, 6.668], [4.265, 3.652, 8.634], [0.361, 4.456, 12.462], [6.509, 2.051, 9.694], [4.279, 2.681, 11.245], [5.069, 5.653, 10.758], [0.844, 1.93, 6.333], [7.196, 6.24, 7.826], [6.655, 10.052, 5.475], [10.175, 5.834, 5.346], [2.326, 1.054, 11.597], [10.084, 5.302, 10.03], [2.39, 1.992, 6.896], [0.376, 8.661, 10.33], [2.033, 10.358, 12.697], [7.415, 8.677, 5.87], [8.645, 0.745, 14.046], [1.469, 3.747, 9.255], [3.305, 0.986, 9.214], [9.21, 0.554, 8.002], [8.287, 7.394, 8.245], [3.749, 1.263, 10.759], [6.299, 2.237, 5.612], [8.869, 8.301, 5.225], [1.868, 8.074, 10.701], [10.222, 1.77, 7.533], [9.16, 2.916, 9.912], [6.305, 9.433, 12.881], [8.012, 1.713, 10.238], [7.6, 8.695, 7.512], [8.848, 0.457, 9.574], [2.43, 9.941, 7.136], [0.184, 5.687, 11.49], [2.666, 10.148, 20.138], [7.206, 6.919, 14.75], [7.266, 5.725, 17.261], [6.348, 8.87, 23.763], [7.302, 1.99, 14.89], [0.762, 3.392, 15.269], [2.849, 8.873, 23.765], [8.615, 3.023, 15.957], [0.355, 0.954, 16.42], [1.136, 8.807, 19.705], [2.098, 6.304, 16.072], [4.594, 6.468, 21.761], [7.708, 8.976, 17.816], [2.854, 5.085, 20.16], [4.592, 2.47, 23.337], [9.846, 6.431, 23.722], [1.096, 9.192, 21.952], [2.846, 3.618, 23.775], [5.823, 5.006, 19.93], [6.344, 1.177, 23.708], [2.938, 2.42, 19.588], [2.846, 10.307, 22.232], [1.088, 1.222, 21.752], [6.348, 10.308, 22.235], [4.592, 1.217, 21.752], [4.044, 8.617, 15.914], [9.847, 10.312, 22.238], [9.848, 8.875, 23.77], [9.534, 7.44, 19.222], [4.597, 9.19, 21.946], [8.096, 1.221, 21.756], [4.598, 7.724, 23.342], [8.42, 1.9, 19.643], [8.919, 5.536, 18.696], [1.094, 2.47, 23.342], [2.471, 4.387, 15.998], [6.341, 3.618, 23.765], [1.418, 3.709, 19.677], [7.938, 8.578, 19.81], [10.31, 2.678, 17.025], [8.099, 7.724, 23.342], [6.203, 7.682, 19.754], [6.344, 5.058, 22.241], [2.845, 5.059, 22.248], [4.547, 6.504, 19.693], [10.167, 4.869, 20.128], [1.097, 7.726, 23.347], [9.844, 1.179, 23.713], [4.196, 3.966, 16.688], [6.064, 1.901, 16.432], [3.1, 3.715, 14.048], [9.846, 5.061, 22.248], [8.099, 6.47, 21.76], [2.819, 7.719, 17.156], [9.814, 9.941, 20.109], [2.683, 7.584, 19.265], [8.097, 3.944, 21.955], [8.1, 9.193, 21.95], [10.333, 2.337, 19.184], [2.846, 6.431, 23.718], [9.856, 5.1, 17.101], [2.842, 1.176, 23.703], [1.095, 3.945, 21.96], [6.349, 6.428, 23.713], [6.55, 0.309, 17.773], [8.908, 9.195, 12.158], [4.592, 3.941, 21.95], [8.094, 2.472, 23.342], [9.844, 3.621, 23.774], [4.192, 1.046, 19.622], [4.546, 6.684, 17.673], [1.092, 6.472, 21.764], [6.402, 9.952, 15.902], [5.52, 5.919, 12.272], [8.028, 3.662, 18.926], [6.185, 7.735, 16.534], [4.989, 3.666, 13.062], [8.382, 5.148, 15.469], [1.303, 2.738, 13.375], [7.071, 7.519, 12.81], [1.515, 3.751, 17.699], [4.473, 0.107, 17.856], [9.768, 9.727, 16.806], [4.392, 0.21, 15.535], [5.993, 1.977, 19.109], [0.432, 0.165, 12.949], [8.477, 1.038, 17.849], [1.132, 8.932, 17.707], [6.792, 10.344, 19.978], [2.786, 0.299, 14.017], [5.904, 3.911, 18.001], [6.912, 3.808, 14.146]]}, "structure_after_r2SCAN": {"cell_angstrom": [10.5, 10.5, 29.0], "elements": "Si O O Si O O Si O O O O O O O O O O O Si Si O Si O O O O Si Si O O Si O O Si Si O Si O Si Si O O O O Si Si O O O O O O O Si Si O O O Si Si Si O O Si O O O Si O O O Si O O O O Hf O O O O Hf O O O O Hf O O O O O O Hf O Hf O O Hf O O O O Hf Hf Hf Hf Hf O Hf Hf Hf Hf O Hf Hf Hf O Hf O O O O Hf O Hf O O O O O O O O O O Hf O O Hf O Hf O O O O O Ho Ho Gd Gd Ho O O Gd Gd O O O O O O Ho O", "tags": "00100110100011011001000010011011101100100111100001101101110010010111010111121121111211222212122221221222112121112122112211122111221212221122211211111111111111111111", "positions_angstrom": [[9.808, 4.388, 6.021], [6.827, 3.411, 7.815], [9.534, 6.844, 11.916], [0.954, 9.727, 6.468], [6.502, 7.398, 5.472], [5.036, 6.922, 9.832], [2.961, 4.491, 9.229], [2.878, 5.903, 8.377], [8.418, 7.799, 9.816], [0.759, 0.532, 5.483], [5.803, 4.938, 6.024], [9.678, 7.114, 7.476], [7.596, 1.16, 11.694], [5.064, 0.146, 11.116], [9.866, 4.404, 7.636], [2.878, 8.184, 9.353], [10.019, 8.775, 14.606], [4.779, 7.23, 7.31], [6.358, 0.833, 6.456], [9.778, 9.882, 13.496], [8.28, 4.0, 5.627], [10.03, 7.358, 5.913], [0.396, 3.266, 5.528], [7.738, 0.859, 7.355], [6.176, 4.585, 10.154], [0.888, 8.255, 5.787], [6.811, 3.658, 6.218], [9.516, 8.217, 10.953], [2.484, 8.845, 11.887], [4.859, 0.7, 7.173], [10.271, 3.962, 9.151], [1.534, 6.534, 11.19], [5.805, 1.287, 13.518], [3.263, 0.778, 7.607], [5.851, 3.388, 9.109], [3.562, 4.984, 10.688], [3.914, 7.117, 8.653], [10.159, 9.804, 7.49], [6.241, 0.314, 12.251], [6.037, 6.415, 6.668], [4.265, 3.652, 8.634], [0.243, 4.508, 12.544], [6.58, 2.035, 9.669], [4.471, 2.645, 11.198], [5.078, 5.618, 10.79], [0.844, 1.93, 6.333], [7.196, 6.24, 7.826], [6.655, 10.052, 5.475], [10.175, 5.834, 5.346], [2.563, 0.984, 11.665], [10.064, 5.293, 10.032], [2.39, 1.992, 6.896], [0.408, 8.626, 10.261], [2.258, 10.22, 12.706], [7.415, 8.677, 5.87], [8.891, 0.609, 13.972], [1.472, 3.751, 9.264], [3.353, 0.988, 9.214], [9.21, 0.554, 8.002], [8.287, 7.394, 8.245], [3.91, 1.225, 10.737], [6.299, 2.237, 5.612], [8.869, 8.301, 5.225], [1.887, 8.026, 10.639], [10.222, 1.77, 7.533], [9.22, 2.895, 9.915], [6.459, 9.327, 12.779], [8.068, 1.707, 10.236], [7.6, 8.695, 7.512], [8.878, 0.438, 9.568], [2.43, 9.941, 7.136], [0.162, 5.691, 11.491], [3.22, 9.822, 19.975], [7.494, 6.705, 14.691], [7.701, 5.389, 17.091], [6.864, 8.482, 23.581], [7.584, 1.865, 14.733], [1.045, 3.019, 15.165], [3.366, 8.485, 23.583], [8.948, 2.787, 15.782], [0.729, 0.659, 16.382], [1.741, 8.534, 19.567], [2.527, 5.878, 15.922], [5.111, 6.079, 21.579], [8.156, 8.681, 17.672], [3.341, 4.676, 19.987], [5.109, 2.081, 23.155], [10.362, 6.043, 23.54], [1.613, 8.804, 21.77], [3.363, 3.23, 23.592], [6.352, 4.61, 19.735], [6.86, 0.788, 23.526], [3.398, 2.064, 19.394], [3.363, 9.919, 22.05], [1.605, 0.834, 21.57], [6.865, 9.92, 22.053], [5.109, 0.829, 21.569], [4.476, 8.216, 15.902], [10.364, 9.923, 22.056], [10.364, 8.487, 23.588], [9.841, 7.058, 18.919], [5.114, 8.802, 21.764], [8.613, 0.832, 21.574], [5.114, 7.335, 23.16], [8.775, 1.579, 19.518], [9.347, 5.16, 18.512], [1.61, 2.081, 23.16], [2.794, 3.954, 15.876], [6.858, 3.23, 23.583], [1.84, 3.302, 19.55], [8.39, 8.201, 19.636], [10.574, 2.344, 16.97], [8.616, 7.336, 23.16], [6.648, 7.305, 19.444], [6.861, 4.67, 22.059], [3.361, 4.671, 22.065], [5.017, 6.072, 19.526], [10.622, 4.527, 19.946], [1.613, 7.338, 23.165], [10.361, 0.791, 23.53], [4.598, 3.485, 16.363], [6.515, 1.569, 16.33], [3.231, 3.588, 13.826], [10.363, 4.673, 22.066], [8.616, 6.082, 21.578], [3.26, 7.244, 17.05], [10.353, 9.464, 19.931], [3.213, 7.223, 19.16], [8.614, 3.556, 21.773], [8.617, 8.804, 21.767], [10.717, 1.975, 19.16], [3.363, 6.042, 23.536], [10.294, 4.775, 16.916], [3.359, 0.788, 23.521], [1.612, 3.557, 21.778], [6.866, 6.04, 23.53], [7.027, -0.03, 17.601], [9.04, 9.222, 12.112], [5.108, 3.553, 21.768], [8.611, 2.084, 23.16], [10.36, 3.232, 23.592], [4.716, 0.766, 19.489], [4.953, 6.129, 17.516], [1.609, 6.084, 21.582], [6.765, 9.568, 15.805], [5.584, 5.842, 12.291], [8.511, 3.278, 18.597], [6.601, 7.376, 16.57], [5.198, 3.538, 13.086], [8.851, 4.937, 15.246], [1.384, 2.703, 13.158], [7.177, 7.38, 12.833], [1.854, 3.342, 17.581], [4.976, -0.219, 17.768], [10.237, 9.349, 16.758], [4.746, -0.142, 15.476], [6.502, 1.682, 18.979], [0.666, 0.071, 12.914], [8.935, 0.726, 17.723], [1.667, 8.543, 17.576], [7.284, 10.007, 19.831], [3.076, -0.07, 14.016], [6.348, 3.587, 17.744], [7.178, 3.679, 14.026]]}, "notes_on_the_results": {"known_limit": "Where our DFT code holds a lanthanide's 4f shell in the core, it uses pslibrary's PAW files with an added f projector. That projector was set by agreement with VASP, so a repeat in VASP isn't wholly independent. "}, "run_times": ["melt and quench of 2 cells with the learned potential PET-MAD, 64 runs (164 atoms): 2,110 to 5,670 s each on 4 vCPUs (AMD EPYC, Intel Xeon).", "r²SCAN relaxation in VASP, 128 runs (164 atoms): 1,532 to 10,243 s each on 16 vCPUs (AMD EPYC, Intel Xeon).", "HSE06 single point in VASP, 4 runs (164 atoms): 1,679 to 2,540 s each on 16 vCPUs (AMD EPYC, Intel Xeon)."]}